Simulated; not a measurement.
{"material": "amorphous Hf₇₉Ba₁₂Al₉ oxide", "nominal_atomic_percent": {"Al": 3.17, "Ba": 4.23, "Hf": 27.87, "O": 64.73}, "how_its_cells_were_made": "The learned potential PET-MAD-S 1.6 cooled 6 melts of about 100 atoms (starting temperature 4400 to 4500 K) at 97 to 99 K/ps, with its pressure corrected to DFT's, to 45% of their starting temperature, and then to 300 K in a few ps. VASP, in r²SCAN+rVV10 without spin, then relaxed each glass's atoms and volume at 0 K. Springs kept the hot anions from pairing. So fast a quench leaves more disorder than a real glass has, and the composition may really crystallise or unmix.", "cell": "Number 2 of 6. One cell's values scatter about the glass's.", "atoms_in_the_cell": {"Al": 2, "Ba": 5, "Hf": 28, "O": 64}, "structure": {"method": "A learned potential's quench, last relaxed in r²SCAN+rVV10 by our DFT code.", "cubic_cell_side_angstrom": 11.101, "positions_angstrom": {"Al": [[7.73, 9.83, 4.35], [3.21, 10.79, 0.98]], "Ba": [[5.65, 8.75, 2.06], [2.22, 10.45, 7.89], [2.41, 3.35, 1.46], [5.43, 1.8, 2.95], [5.32, 7.08, 6.0]], "Hf": [[5.11, 1.75, 10.14], [11.1, 6.52, 0.82], [2.43, 4.41, 5.52], [7.52, 10.77, 10.27], [5.45, 10.54, 6.24], [2.53, 6.72, 3.4], [0.25, 1.49, 4.09], [10.76, 1.48, 9.84], [10.68, 5.31, 4.04], [10.47, 8.84, 4.08], [2.44, 10.33, 4.0], [5.46, 2.85, 6.63], [10.31, 8.84, 8.87], [2.34, 3.0, 8.61], [8.21, 6.68, 2.61], [11.06, 9.96, 0.72], [1.91, 6.25, 8.21], [7.93, 3.32, 8.9], [7.58, 4.68, 5.09], [7.84, 6.88, 10.31], [5.09, 8.68, 9.54], [9.39, 3.68, 1.37], [8.63, 0.68, 2.05], [9.53, 6.25, 7.06], [10.55, 3.11, 6.93], [2.68, 7.46, 11.04], [5.13, 5.08, 9.99], [9.21, 0.03, 6.91]], "O": [[1.1, 4.4, 7.43], [9.24, 5.68, 0.6], [6.15, 9.37, 4.87], [3.83, 10.46, 2.59], [4.95, 9.23, 7.67], [0.2, 7.26, 7.78], [1.1, 6.32, 10.21], [7.51, 3.21, 6.83], [0.34, 10.44, 9.84], [1.5, 11.06, 1.2], [7.29, 4.9, 10.02], [1.28, 2.55, 10.32], [0.06, 4.65, 2.05], [3.67, 9.33, 0.0], [7.83, 2.53, 1.81], [2.12, 6.2, 1.52], [3.07, 6.01, 6.6], [7.21, 0.08, 6.88], [3.2, 4.74, 3.74], [7.62, 5.99, 6.54], [0.66, 3.37, 4.93], [9.92, 8.19, 10.91], [9.66, 4.55, 5.66], [9.56, 4.48, 8.17], [10.84, 9.97, 7.31], [5.15, 1.28, 5.54], [0.81, 1.81, 7.92], [8.83, 7.41, 8.57], [3.01, 7.8, 9.01], [9.53, 0.32, 0.1], [9.6, 2.99, 10.6], [3.43, 3.18, 6.76], [7.09, 10.92, 1.12], [5.97, 6.85, 9.09], [3.19, 4.81, 9.22], [6.96, 8.78, 10.41], [2.18, 1.32, 3.72], [5.69, 4.02, 5.1], [1.11, 8.35, 0.91], [6.9, 6.22, 3.98], [10.02, 1.54, 5.7], [9.12, 9.76, 5.38], [4.05, 1.16, 0.63], [4.1, 7.67, 3.72], [1.41, 8.5, 3.75], [7.19, 1.69, 9.91], [8.26, 8.58, 3.23], [10.08, 10.21, 2.48], [8.78, 4.71, 3.24], [8.81, 10.19, 8.8], [4.47, 6.67, 0.05], [1.24, 6.0, 4.81], [9.44, 1.8, 8.25], [7.63, 0.34, 3.72], [5.66, 3.39, 8.67], [0.46, 10.65, 4.59], [10.38, 7.06, 2.72], [10.34, 2.03, 2.43], [3.64, 1.52, 8.81], [4.89, 3.55, 0.13], [3.41, 10.26, 5.65], [7.05, 6.85, 1.08], [9.94, 7.03, 5.16], [5.56, 10.8, 9.75]]}}, "density": {"method": "The volume that VASP's r²SCAN+rVV10 gave after the learned potential's quench.", "known_error": "It was 4% from the measured density (root mean square) in 45 oxide glasses and dense films.", "g_per_cm3": 8.21}, "thermal_conductivity": {"method": "Calculated by the harmonic theory of Allen and Feldman, in r²SCAN+rVV10 without spin, by our plane-wave PAW DFT code. That relaxed the cell's atoms again at its volume, to 0.003 eV/Å, and found its force constants by perturbation theory, at 500 eV and Γ. They were interpolated to 4×4×4 wavevectors, with the long-ranged forces of the Born charges. A mode's diffusivity sums its couplings to the others by the heat flux, and we gave that sum's delta function a Gaussian's standard deviation of 1.1 meV, which is four spacings of the lower half of the modes. The modes have Bose–Einstein statistics, and the structure is frozen at every temperature. Anharmonicity, the long free paths of sound waves, any electrons' heat and a film's interfaces are left out.", "known_error": "It usually reads low, and it failed its check on films. For about 55 bulk oxide glasses at room temperature, it gave a median 0.8 of the measured value, and 0.65 to 1.1 for eight in ten. About a quarter of those were measured as diffusivities, which we multiplied by our own heat capacities. For 19 oxide and nitride films the median was 0.8 too, but that range was 0.5 to 1.6, and it predicted the changes between one laboratory's films no better than assuming none. In–Zn and In–Ga–Zn oxides read 0.45 to 0.75, and no oxide of Hf or Zr could be checked. Other temperatures are nearly unchecked, and the cold values can be much lower still, as Si₃N₄'s was at 100 K.", "at_300_k_w_per_m_k": 0.708, "along_x_y_and_z_at_300_k_w_per_m_k": [0.728, 0.744, 0.652], "by_temperature_w_per_m_k": {"100 K": 0.371, "150 K": 0.496, "200 K": 0.591, "250 K": 0.659, "300 K": 0.708, "400 K": 0.769, "500 K": 0.802, "600 K": 0.823}}, "dielectric_response": {"method": "Perturbation theory in r²SCAN+rVV10 by our DFT code, on a shifted 2×2×2 mesh, with the ions' part from the harmonic modes at Γ. One soft mode can dominate that part in a cell.", "known_error": "These weren't themselves checked against measurements. In 356 oxide cells both constants were a median 2% above those of a method in VASP, whose static constant erred by about 25% against measured oxides. That one was 1.6 to 1.8 times too high for five of nine films with much La or Zr, and only 0.4 to 0.6 of the four highest measured constants, those of Nb₂O₅, SrTa₂O₆, LaLuO₃ and a bismuth borate.", "electronic_dielectric_constant": 3.95, "static_dielectric_constant": 17.1, "mean_born_charges_e": {"Al": 2.86, "Ba": 2.89, "Hf": 4.73, "O": -2.38}}, "run_times": ["r²SCAN+rVV10 relaxation, perturbation theory with a field and Allen–Feldman sums in our DFT code (99 atoms): 885 s on 16 vCPUs (AMD EPYC)."]}